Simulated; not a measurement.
{"formula": "Gd2Ni12As7", "space_group": "P-6", "property": "electric field gradients and quadrupole couplings", "method": {"name": "r²SCAN", "program": "our DFT code", "known_error": "In our tests on 74 crystals, none a known magnet or with a U, 83 quadrupole couplings lay typically 10% from the measured ones, but small ones can be far off, and in four salts with nearly degenerate d orbitals Fe's Mössbauer splittings were mostly 1.6 to 3 times too large."}, "notes": ["The gradients are for atoms at rest. Vzz is the tensor's principal value of largest size. A coupling is the size of eQVzz/h, for the isotope's tabulated quadrupole moment Q (Stone, IAEA, INDC(NDS)-0833, 2021). A site's number counts its element's sites in the structure's order.", "Spin–orbit coupling is left out, which can move the gradients at and beside Gd. In our tests it moved some heavy elements' by next to nothing, and Bi's in Bi₂Se₃ by over half.", "The gradient at Ni1, Ni2, Ni3 and Ni4 is less sure than the known error says. In our repeats of gradients over 0.3 × 10²¹ V/m² that passed our other checks, our DFT code's and VASP's sizes differed by over a quarter at 17 of 48 sites of Ni and 12 of 44 of Ir, against 4% of all others.", "The gradient at Gd1 and Gd2 is less sure than the known error says: in our tests on three metals, Gd's was 0.4 to 1.6 times the measured one.", "The gradients are those of the magnetic state, whose order, uneven filling of the orbitals or slight distortion can give a site a gradient or an asymmetry that the structure's symmetry forbids. Where it makes a site's atoms differ, the largest is given. An NQR line leaves out the hyperfine field of that order, which would split it.", "The remaining notes are on the crystal's structure and ground state.", "r²SCAN can choose the wrong magnetic order in a metal."], "caution": "The crystal's structure or ground state is in some doubt; see the notes after the results.", "structure": {"cell": {"a": 9.299, "c": 3.827}, "sites": [["Gd", "1a", 0, 0, 0], ["Gd", "1d", "1/3", "2/3", 0.5], ["Ni", "3j", 0.1027, 0.3912, 0], ["Ni", "3j", 0.3882, 0.2049, 0], ["Ni", "3k", 0.0426, 0.7585, 0.5], ["Ni", "3k", 0.554, 0.1251, 0.5], ["As", "1e", "2/3", "1/3", 0], ["As", "3j", 0.0702, 0.6235, 0], ["As", "3k", 0.2626, 0.0352, 0.5]], "relaxed_in": "r²SCAN", "starting_structure": "a calculated one from the Open Quantum Materials Database"}, "values": {"sites": {"Gd1": {"Vzz_1e21_V_per_m2": -0.27, "asymmetry": 0.0, "isotope": "155Gd", "quadrupole_coupling_size_MHz": 8.15, "highest_NQR_line_MHz": 4.07}, "Gd2": {"Vzz_1e21_V_per_m2": -2.33, "asymmetry": 0.0, "isotope": "155Gd", "quadrupole_coupling_size_MHz": 71.6, "highest_NQR_line_MHz": 35.8}, "Ni1": {"Vzz_1e21_V_per_m2": 2.67, "asymmetry": 0.28, "isotope": "61Ni", "quadrupole_coupling_size_MHz": 10.5, "highest_NQR_line_MHz": 5.3}, "Ni2": {"Vzz_1e21_V_per_m2": 1.84, "asymmetry": 0.19, "isotope": "61Ni", "quadrupole_coupling_size_MHz": 7.22, "highest_NQR_line_MHz": 3.63}, "Ni3": {"Vzz_1e21_V_per_m2": 1.79, "asymmetry": 0.7, "isotope": "61Ni", "quadrupole_coupling_size_MHz": 7.0, "highest_NQR_line_MHz": 3.78}, "Ni4": {"Vzz_1e21_V_per_m2": 1.08, "asymmetry": 0.6, "isotope": "61Ni", "quadrupole_coupling_size_MHz": 4.22, "highest_NQR_line_MHz": 2.23}, "As1": {"Vzz_1e21_V_per_m2": 7.42, "asymmetry": 0.0, "Vzz_axis": "along c", "isotope": "75As", "quadrupole_coupling_size_MHz": 55.8, "highest_NQR_line_MHz": 27.9}, "As2": {"Vzz_1e21_V_per_m2": -5.12, "asymmetry": 0.77, "Vzz_axis": "at right angles to c", "isotope": "75As", "quadrupole_coupling_size_MHz": 38.5, "highest_NQR_line_MHz": 21.1}, "As3": {"Vzz_1e21_V_per_m2": 3.1, "asymmetry": 0.73, "Vzz_axis": "at right angles to c", "isotope": "75As", "quadrupole_coupling_size_MHz": 23.3, "highest_NQR_line_MHz": 12.7}}}, "ground_state": {"method": "r²SCAN", "program": "our DFT code", "energy_above_hull_meV_per_atom": 0, "magnetic_order": "ferrimagnetic", "kind_of_order_is_decided_in_this_method": false}, "notes_on_the_results": {"notes": ["By Löwdin's projections, As1's p orbital along the axis of Vzz holds 1.28 electrons, and the two across it 1.27 each on average; As2's p orbital along the axis of Vzz holds 1.33 electrons, and the two across it 1.29 each on average; As3's p orbital along the axis of Vzz holds 1.29 electrons, and the two across it 1.32 each on average. These counts move charge from anions to cations, so they compare only between sites with like neighbours, and to about 0.03 electron. In our tests an imbalance of under 0.2 electron followed the gradient poorly.", "At Gd1, Gd2, Ni1, Ni2, Ni3 and Ni4, a coarser mesh of k-points may change the gradient by up to a quarter, or by 0.04 × 10²¹ V/m² where it is small.", "The remaining notes are on the crystal's structure and ground state.", "The magnetic order is undecided, since the lowest states are too close to rank with confidence. Its opposed Gd moments are equal, as in an antiferromagnet, and it counts as ferrimagnetic only because no symmetry relates their sites."]}, "run_times": {"this_property": ["Our DFT code, r²SCAN single point with electric field gradients, 2 runs (21 atoms, spin-polarised): 2.5 min (351 k-points) and 11 min (833 k-points) on 16 vCPUs.", "Our DFT code, r²SCAN single point (21 atoms, 468 k-points, spin-polarised): 10 min on 16 vCPUs (Intel Xeon).", "Together these used 6.5 vCPU-hours."]}}